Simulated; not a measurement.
{"series": "Br on S in 2H-MoS₂", "what_changes": "the dopant's concentration, and with it the shape of its ordered array", "about": "These values are gathered from the members' own records, and the series may have further members that aren't given here. A pair of members is compared in the methods that have both. The methods disagree on it if two put it in opposite orders, each by more than any stated margin, and it's otherwise too close to tell if one is within that margin. Signs are counted likewise. A percentage is null where the mean size is within the margin. Agreement between methods doesn't show that they're right.", "quantities": [{"quantity": "free electrons for each dopant, with holes negative", "methods_and_checks": ["Plane-wave PAW calculations in VASP 6.6.1 (our patched build) of ordered supercells with the undoped lattice, on r²SCAN's structures (with rVV10 in a layered host), with no spin–orbit coupling. Our own script unfolds their bands onto the host's."], "members": [{"member": "1% of the S sites (3.7×10²⁰ cm⁻³)", "note": "It lowers its site's symmetry to the point group m. Another site or form lies close, and the other methods might prefer it. In r²SCAN, TASK and LAK it has a moment. In r²SCAN, TASK and LAK other states lie between the host's edges, so the cell's own gap is narrower. In TASK the undoped host has a valley further into the gap than the edge that is followed.", "r²SCAN": 0.0, "TASK": 0.0, "LAK": 0.0}, {"member": "1.56% of the S sites (5.8×10²⁰ cm⁻³)", "note": "It lowers its site's symmetry to the point group m. Another site or form lies close, and the other methods might prefer it. In r²SCAN, TASK and LAK it has a moment. In r²SCAN, TASK and LAK other states lie between the host's edges, so the cell's own gap is narrower. In TASK the undoped host has a valley further into the gap than the edge that is followed.", "r²SCAN": 0.0, "TASK": 0.0, "LAK": 0.0}, {"member": "2.08% of the S sites (7.7×10²⁰ cm⁻³)", "note": "Another site or form lies close, and the other methods might prefer it. In HSE06, r²SCAN, TASK and LAK it has a moment. In HSE06, r²SCAN and TASK its carriers are neither clearly free nor clearly bound. In TASK a band edge isn't well defined. In TASK the undoped host has a valley further into the gap than the edge that is followed.", "LAK": 0.0}, {"member": "6.25% of the S sites (2.3×10²¹ cm⁻³)", "note": "In HSE06, TASK and LAK it has a moment. In r²SCAN, TASK and LAK its carriers are neither clearly free nor clearly bound. In HSE06, TASK and LAK a band edge isn't well defined. In TASK the undoped host has a valley further into the gap than the edge that is followed.", "HSE06": 1.0}], "agreement": {"margin": 0.15, "all methods": {"on_each_member's_sign": {"agree": 0, "disagree": 0, "too_close_to_tell": 2}, "on_each_pair's_order": {"agree": 0, "disagree": 0, "too_close_to_tell": 1}}, "r²SCAN against LAK": {"on_each_member's_sign": {"agree": 0, "disagree": 0, "too_close_to_tell": 2}, "on_each_pair's_order": {"agree": 0, "disagree": 0, "too_close_to_tell": 1}, "mean_difference": 0.0, "mean_absolute_difference_as_percent_of_the_mean_size": null, "mean_absolute_difference_in_changes_between_members_as_percent_of_their_mean_size": null}, "TASK against LAK": {"on_each_member's_sign": {"agree": 0, "disagree": 0, "too_close_to_tell": 2}, "on_each_pair's_order": {"agree": 0, "disagree": 0, "too_close_to_tell": 1}, "mean_difference": 0.0, "mean_absolute_difference_as_percent_of_the_mean_size": null, "mean_absolute_difference_in_changes_between_members_as_percent_of_their_mean_size": null}}}, {"quantity": "the gap between the cell's own filled and empty bands, at the undoped lattice, in eV", "methods_and_checks": ["Plane-wave PAW calculations in VASP 6.6.1 (our patched build) of ordered supercells with the undoped lattice, on r²SCAN's structures (with rVV10 in a layered host), with no spin–orbit coupling. Our own script unfolds their bands onto the host's. It's over the k-points that were run, and counts the dopant's own bands. It's negative where they overlap, and isn't given where the carriers are clearly free or a band is partly filled."], "members": [{"member": "1% of the S sites (3.7×10²⁰ cm⁻³)", "note": "It lowers its site's symmetry to the point group m. Another site or form lies close, and the other methods might prefer it. In r²SCAN, TASK and LAK it has a moment. In r²SCAN, TASK and LAK other states lie between the host's edges, so the cell's own gap is narrower. In TASK the undoped host has a valley further into the gap than the edge that is followed.", "r²SCAN": 0.225, "TASK": 0.258, "LAK": 0.345}, {"member": "1.56% of the S sites (5.8×10²⁰ cm⁻³)", "note": "It lowers its site's symmetry to the point group m. Another site or form lies close, and the other methods might prefer it. In r²SCAN, TASK and LAK it has a moment. In r²SCAN, TASK and LAK other states lie between the host's edges, so the cell's own gap is narrower. In TASK the undoped host has a valley further into the gap than the edge that is followed.", "r²SCAN": 0.178, "TASK": 0.212, "LAK": 0.293}, {"member": "2.08% of the S sites (7.7×10²⁰ cm⁻³)", "note": "Another site or form lies close, and the other methods might prefer it. In HSE06, r²SCAN, TASK and LAK it has a moment. In HSE06, r²SCAN and TASK its carriers are neither clearly free nor clearly bound. In TASK a band edge isn't well defined. In TASK the undoped host has a valley further into the gap than the edge that is followed."}, {"member": "6.25% of the S sites (2.3×10²¹ cm⁻³)", "note": "In HSE06, TASK and LAK it has a moment. In r²SCAN, TASK and LAK its carriers are neither clearly free nor clearly bound. In HSE06, TASK and LAK a band edge isn't well defined. In TASK the undoped host has a valley further into the gap than the edge that is followed."}], "agreement": {"margin": 0.01, "all methods": {"on_each_member's_sign": {"agree": 2, "disagree": 0}, "on_each_pair's_order": {"agree": 1, "disagree": 0}}, "TASK against r²SCAN": {"on_each_member's_sign": {"agree": 2, "disagree": 0}, "on_each_pair's_order": {"agree": 1, "disagree": 0}, "mean_difference": 0.0335, "mean_absolute_difference_as_percent_of_the_mean_size": 16.6, "mean_absolute_difference_in_changes_between_members_as_percent_of_their_mean_size": 2.1}, "LAK against r²SCAN": {"on_each_member's_sign": {"agree": 2, "disagree": 0}, "on_each_pair's_order": {"agree": 1, "disagree": 0}, "mean_difference": 0.117, "mean_absolute_difference_as_percent_of_the_mean_size": 58.3, "mean_absolute_difference_in_changes_between_members_as_percent_of_their_mean_size": 10.6}}}, {"quantity": "the change in the gap between the host's band edges, at the undoped lattice, in eV", "methods_and_checks": ["Plane-wave PAW calculations in VASP 6.6.1 (our patched build) of ordered supercells with the undoped lattice, on r²SCAN's structures (with rVV10 in a layered host), with no spin–orbit coupling. Our own script unfolds their bands onto the host's. None of these functionals has the carriers' dynamical screening, which narrows a real doped crystal's gap, and only the hybrid has part of their exchange. The gap's narrowing by carriers missed our check: for Si in β-Ga₂O₃ and Zn in GaAs, HSE06 gave only about 12% of that inferred from measurements, and the meta-GGAs about 5%. It missed our check on the differences between one host's dopants. The array's shape matters. For 147 dopants in two shapes of cell, scaled to one concentration, r²SCAN's change of gap differed by a median of 0.012 eV (28% of it), and for one in ten by over 0.04 eV, or more than its own size. The edges are the host's own, at Γ and at 0.53 of the way from Γ to K, and each is the mean of any states that the dopant splits, at one k-point of the cell. Its own states, a split-off one or another valley may lie further into the gap."], "members": [{"member": "1% of the S sites (3.7×10²⁰ cm⁻³)", "note": "It lowers its site's symmetry to the point group m. Another site or form lies close, and the other methods might prefer it. In r²SCAN, TASK and LAK it has a moment. In r²SCAN, TASK and LAK other states lie between the host's edges, so the cell's own gap is narrower. In TASK the undoped host has a valley further into the gap than the edge that is followed.", "r²SCAN": -0.014, "TASK": -0.011, "LAK": -0.011}, {"member": "1.56% of the S sites (5.8×10²⁰ cm⁻³)", "note": "It lowers its site's symmetry to the point group m. Another site or form lies close, and the other methods might prefer it. In r²SCAN, TASK and LAK it has a moment. In r²SCAN, TASK and LAK other states lie between the host's edges, so the cell's own gap is narrower. In TASK the undoped host has a valley further into the gap than the edge that is followed.", "r²SCAN": -0.013, "TASK": -0.01, "LAK": -0.011}, {"member": "2.08% of the S sites (7.7×10²⁰ cm⁻³)", "note": "Another site or form lies close, and the other methods might prefer it. In HSE06, r²SCAN, TASK and LAK it has a moment. In HSE06, r²SCAN and TASK its carriers are neither clearly free nor clearly bound. In TASK a band edge isn't well defined. In TASK the undoped host has a valley further into the gap than the edge that is followed.", "HSE06": -0.017, "r²SCAN": -0.054, "LAK": -0.048}, {"member": "6.25% of the S sites (2.3×10²¹ cm⁻³)", "note": "In HSE06, TASK and LAK it has a moment. In r²SCAN, TASK and LAK its carriers are neither clearly free nor clearly bound. In HSE06, TASK and LAK a band edge isn't well defined. In TASK the undoped host has a valley further into the gap than the edge that is followed.", "r²SCAN": -0.143}], "agreement": {"margin": 0.01, "all methods": {"on_each_member's_sign": {"agree": 2, "disagree": 0, "too_close_to_tell": 1}, "on_each_pair's_order": {"agree": 2, "disagree": 0, "too_close_to_tell": 1}}, "LAK against r²SCAN": {"on_each_member's_sign": {"agree": 3, "disagree": 0}, "on_each_pair's_order": {"agree": 2, "disagree": 0, "too_close_to_tell": 1}, "mean_difference": 0.00367, "mean_absolute_difference_as_percent_of_the_mean_size": 13.6, "mean_absolute_difference_in_changes_between_members_as_percent_of_their_mean_size": 9.8}, "TASK against r²SCAN": {"on_each_member's_sign": {"agree": 1, "disagree": 0, "too_close_to_tell": 1}, "on_each_pair's_order": {"agree": 0, "disagree": 0, "too_close_to_tell": 1}, "mean_difference": 0.003, "mean_absolute_difference_as_percent_of_the_mean_size": 22.2, "mean_absolute_difference_in_changes_between_members_as_percent_of_their_mean_size": null}}}, {"quantity": "the change in the gap once the lattice is free, in eV", "methods_and_checks": ["Plane-wave PAW calculations in VASP 6.6.1 (our patched build) of ordered supercells with the undoped lattice, on r²SCAN's structures (with rVV10 in a layered host), with no spin–orbit coupling. Our own script unfolds their bands onto the host's. None of these functionals has the carriers' dynamical screening, which narrows a real doped crystal's gap, and only the hybrid has part of their exchange. The gap's narrowing by carriers missed our check: for Si in β-Ga₂O₃ and Zn in GaAs, HSE06 gave only about 12% of that inferred from measurements, and the meta-GGAs about 5%. It missed our check on the differences between one host's dopants. The array's shape matters. For 147 dopants in two shapes of cell, scaled to one concentration, r²SCAN's change of gap differed by a median of 0.012 eV (28% of it), and for one in ten by over 0.04 eV, or more than its own size. The edges are the host's own, at Γ and at 0.53 of the way from Γ to K, and each is the mean of any states that the dopant splits, at one k-point of the cell. Its own states, a split-off one or another valley may lie further into the gap. To that is added the undoped host's change of gap, in r²SCAN+rVV10, under the strain that would free the doped cell."], "members": [{"member": "1% of the S sites (3.7×10²⁰ cm⁻³)", "note": "It lowers its site's symmetry to the point group m. Another site or form lies close, and the other methods might prefer it. In r²SCAN, TASK and LAK it has a moment. In r²SCAN, TASK and LAK other states lie between the host's edges, so the cell's own gap is narrower. In TASK the undoped host has a valley further into the gap than the edge that is followed.", "r²SCAN": -0.005, "TASK": -0.002, "LAK": -0.002}, {"member": "1.56% of the S sites (5.8×10²⁰ cm⁻³)", "note": "It lowers its site's symmetry to the point group m. Another site or form lies close, and the other methods might prefer it. In r²SCAN, TASK and LAK it has a moment. In r²SCAN, TASK and LAK other states lie between the host's edges, so the cell's own gap is narrower. In TASK the undoped host has a valley further into the gap than the edge that is followed.", "r²SCAN": 0.002, "TASK": 0.004, "LAK": 0.003}, {"member": "2.08% of the S sites (7.7×10²⁰ cm⁻³)", "note": "Another site or form lies close, and the other methods might prefer it. In HSE06, r²SCAN, TASK and LAK it has a moment. In HSE06, r²SCAN and TASK its carriers are neither clearly free nor clearly bound. In TASK a band edge isn't well defined. In TASK the undoped host has a valley further into the gap than the edge that is followed.", "HSE06": -0.005, "r²SCAN": -0.042, "LAK": -0.035}, {"member": "6.25% of the S sites (2.3×10²¹ cm⁻³)", "note": "In HSE06, TASK and LAK it has a moment. In r²SCAN, TASK and LAK its carriers are neither clearly free nor clearly bound. In HSE06, TASK and LAK a band edge isn't well defined. In TASK the undoped host has a valley further into the gap than the edge that is followed.", "r²SCAN": -0.109}], "agreement": {"margin": 0.01, "all methods": {"on_each_member's_sign": {"agree": 0, "disagree": 0, "too_close_to_tell": 3}, "on_each_pair's_order": {"agree": 2, "disagree": 0, "too_close_to_tell": 1}}, "LAK against r²SCAN": {"on_each_member's_sign": {"agree": 1, "disagree": 0, "too_close_to_tell": 2}, "on_each_pair's_order": {"agree": 2, "disagree": 0, "too_close_to_tell": 1}, "mean_difference": 0.00367, "mean_absolute_difference_as_percent_of_the_mean_size": 22.4, "mean_absolute_difference_in_changes_between_members_as_percent_of_their_mean_size": 13.6}, "TASK against r²SCAN": {"on_each_member's_sign": {"agree": 0, "disagree": 0, "too_close_to_tell": 2}, "on_each_pair's_order": {"agree": 0, "disagree": 0, "too_close_to_tell": 1}, "mean_difference": 0.0025, "mean_absolute_difference_as_percent_of_the_mean_size": null, "mean_absolute_difference_in_changes_between_members_as_percent_of_their_mean_size": null}}}, {"quantity": "the lattice's mean linear strain over the dopants' density, in Å³", "methods_and_checks": ["r²SCAN+rVV10 in VASP 6.6.1 (our patched build): the stress of an ordered supercell, relaxed at the undoped lattice, over the host's stiffness. Against measured lattices, for 17 dopants in Si, Ge, diamond, GaAs, GaSb and two oxides, the median error in the strain over the dopants' density was 0.25 Å³, or 9%, with every sign right, which passed our check. In those oxides, Nb's in SrTiO₃ was 1% too large, and Sn's in In₂O₃ 37% too small. It has no layered host."], "members": [{"member": "1% of the S sites (3.7×10²⁰ cm⁻³)", "note": "It lowers its site's symmetry to the point group m. Another site or form lies close, and the other methods might prefer it. In r²SCAN, TASK and LAK it has a moment. In r²SCAN, TASK and LAK other states lie between the host's edges, so the cell's own gap is narrower. In TASK the undoped host has a valley further into the gap than the edge that is followed.", "r²SCAN+rVV10": 2.94}, {"member": "1.56% of the S sites (5.8×10²⁰ cm⁻³)", "note": "It lowers its site's symmetry to the point group m. Another site or form lies close, and the other methods might prefer it. In r²SCAN, TASK and LAK it has a moment. In r²SCAN, TASK and LAK other states lie between the host's edges, so the cell's own gap is narrower. In TASK the undoped host has a valley further into the gap than the edge that is followed.", "r²SCAN+rVV10": 2.94}, {"member": "2.08% of the S sites (7.7×10²⁰ cm⁻³)", "note": "Another site or form lies close, and the other methods might prefer it. In HSE06, r²SCAN, TASK and LAK it has a moment. In HSE06, r²SCAN and TASK its carriers are neither clearly free nor clearly bound. In TASK a band edge isn't well defined. In TASK the undoped host has a valley further into the gap than the edge that is followed.", "r²SCAN+rVV10": 2.13}, {"member": "6.25% of the S sites (2.3×10²¹ cm⁻³)", "note": "In HSE06, TASK and LAK it has a moment. In r²SCAN, TASK and LAK its carriers are neither clearly free nor clearly bound. In HSE06, TASK and LAK a band edge isn't well defined. In TASK the undoped host has a valley further into the gap than the edge that is followed.", "r²SCAN+rVV10": 1.86}]}, {"quantity": "the strain across c over the dopants' density, in Å³", "methods_and_checks": ["r²SCAN+rVV10 in VASP 6.6.1 (our patched build): the stress of an ordered supercell, relaxed at the undoped lattice, over the host's stiffness. Against measured lattices, for 17 dopants in Si, Ge, diamond, GaAs, GaSb and two oxides, the median error in the strain over the dopants' density was 0.25 Å³, or 9%, with every sign right, which passed our check. In those oxides, Nb's in SrTiO₃ was 1% too large, and Sn's in In₂O₃ 37% too small. It has no layered host."], "members": [{"member": "1% of the S sites (3.7×10²⁰ cm⁻³)", "note": "It lowers its site's symmetry to the point group m. Another site or form lies close, and the other methods might prefer it. In r²SCAN, TASK and LAK it has a moment. In r²SCAN, TASK and LAK other states lie between the host's edges, so the cell's own gap is narrower. In TASK the undoped host has a valley further into the gap than the edge that is followed.", "r²SCAN+rVV10": 1.79}, {"member": "1.56% of the S sites (5.8×10²⁰ cm⁻³)", "note": "It lowers its site's symmetry to the point group m. Another site or form lies close, and the other methods might prefer it. In r²SCAN, TASK and LAK it has a moment. In r²SCAN, TASK and LAK other states lie between the host's edges, so the cell's own gap is narrower. In TASK the undoped host has a valley further into the gap than the edge that is followed.", "r²SCAN+rVV10": 1.76}, {"member": "2.08% of the S sites (7.7×10²⁰ cm⁻³)", "note": "Another site or form lies close, and the other methods might prefer it. In HSE06, r²SCAN, TASK and LAK it has a moment. In HSE06, r²SCAN and TASK its carriers are neither clearly free nor clearly bound. In TASK a band edge isn't well defined. In TASK the undoped host has a valley further into the gap than the edge that is followed.", "r²SCAN+rVV10": 1.49}, {"member": "6.25% of the S sites (2.3×10²¹ cm⁻³)", "note": "In HSE06, TASK and LAK it has a moment. In r²SCAN, TASK and LAK its carriers are neither clearly free nor clearly bound. In HSE06, TASK and LAK a band edge isn't well defined. In TASK the undoped host has a valley further into the gap than the edge that is followed.", "r²SCAN+rVV10": 1.2}]}, {"quantity": "the strain along c over the dopants' density, in Å³", "methods_and_checks": ["r²SCAN+rVV10 in VASP 6.6.1 (our patched build): the stress of an ordered supercell, relaxed at the undoped lattice, over the host's stiffness. Against measured lattices, for 17 dopants in Si, Ge, diamond, GaAs, GaSb and two oxides, the median error in the strain over the dopants' density was 0.25 Å³, or 9%, with every sign right, which passed our check. In those oxides, Nb's in SrTiO₃ was 1% too large, and Sn's in In₂O₃ 37% too small. It has no layered host."], "members": [{"member": "1% of the S sites (3.7×10²⁰ cm⁻³)", "note": "It lowers its site's symmetry to the point group m. Another site or form lies close, and the other methods might prefer it. In r²SCAN, TASK and LAK it has a moment. In r²SCAN, TASK and LAK other states lie between the host's edges, so the cell's own gap is narrower. In TASK the undoped host has a valley further into the gap than the edge that is followed.", "r²SCAN+rVV10": 5.25}, {"member": "1.56% of the S sites (5.8×10²⁰ cm⁻³)", "note": "It lowers its site's symmetry to the point group m. Another site or form lies close, and the other methods might prefer it. In r²SCAN, TASK and LAK it has a moment. In r²SCAN, TASK and LAK other states lie between the host's edges, so the cell's own gap is narrower. In TASK the undoped host has a valley further into the gap than the edge that is followed.", "r²SCAN+rVV10": 5.31}, {"member": "2.08% of the S sites (7.7×10²⁰ cm⁻³)", "note": "Another site or form lies close, and the other methods might prefer it. In HSE06, r²SCAN, TASK and LAK it has a moment. In HSE06, r²SCAN and TASK its carriers are neither clearly free nor clearly bound. In TASK a band edge isn't well defined. In TASK the undoped host has a valley further into the gap than the edge that is followed.", "r²SCAN+rVV10": 3.41}, {"member": "6.25% of the S sites (2.3×10²¹ cm⁻³)", "note": "In HSE06, TASK and LAK it has a moment. In r²SCAN, TASK and LAK its carriers are neither clearly free nor clearly bound. In HSE06, TASK and LAK a band edge isn't well defined. In TASK the undoped host has a valley further into the gap than the edge that is followed.", "r²SCAN+rVV10": 3.19}]}]}